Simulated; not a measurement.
{"fragment": "cyclo[CCCH2CHCHCHCHCH]", "formula": "C8H7", "face": "θ-CuAl₂(101)", "about": "Part of a network of reactions for the thermal atomic layer deposition of CuAl2 on itself. The slab was cut from the crystal at rev-vdW-DF2's lattice (a = 6.044, c = 4.870 Å), and is 6.3 Å thick, with its lowest 42% of atoms held and Al and Cu outermost. In rev-vdW-DF2 its surface energy is 20% above that of the lowest face that was tried, (001), at chemical potentials midway between those of the film's equilibria with its two neighbouring solids. In rev-vdW-DF2's tests of this slab with Cl, CO and an adatom, a finer k-mesh than the energies' moved an energy of adsorption by up to 0.03 eV (2.5%), a wider cell (where the site was the same) by 0.01 eV (1.1%), and more held layers by 0.11 eV (10.4%), where the percentages are of those energies' mean size. By rev-vdW-DF2's static energies this ending would take up more Al even at the film's Al-poor limit, so a lone fragment here binds to a face that would probably be partly covered. The film is taken to be this form of the crystal, though it may grow in another, or be amorphous.", "method": "Plane-wave PAW DFT. rev-vdW-DF2 made the structures and vibrations, from starts that learned potentials proposed, and r²SCAN+rVV10, optB88-vdW and RPBE are single points on those structures. optB88-vdW is close kin to rev-vdW-DF2, so their agreement shows little, and RPBE has no dispersion, so it binds large fragments too weakly. A star marks what is adsorbed. Each fragment is alone in its cell on a clean face, where a film that grows is crowded and rough. Energies are electronic, with no zero-point energy unless they say so. The slab is Al48Cu24, with its lowest 30 atoms held, in a cell of 1.41 nm² by 22.5 Å, with a dipole correction. Its k-mesh is 2×2 shifted for structures and 3×3 shifted for energies, which are extrapolated from a Gaussian smearing of 0.2 eV. Each energy had a search for lower electronic states. rev-vdW-DF2's also tested for a magnet, and the other methods have spin only where it found one. Free molecules and solids were relaxed in rev-vdW-DF2 too, in cells and meshes of their own, and each method has one cutoff for them and the slab. Atoms count as bonded within 1.22 times the sum of their covalent radii plus 0.1 Å, and hollows of different stacking aren't told apart. Wavenumbers are with the slab held still, so by the reduced mass the stretch of a bond to one of its atoms is too low, by up to about half where that atom is much the lighter.", "search": "The learned potential PET-MAD relaxed 112 starts, which were made by docking it at random sites. It then tried 96 changes to the lowest. Another learned potential relaxed 144 more starts. DFT relaxed 2 of the proposed structures.", "known_errors": ["Against 9 binding energies of H, O and small molecules on Ru, Rh and Ir, derived from measurements, the mean absolute error was 0.33 eV (29% of the mean size) in rev-vdW-DF2, 0.49 (43%) in r²SCAN+rVV10, 0.33 (29%) in optB88-vdW and 0.29 (25%) in RPBE. In rev-vdW-DF2, all of them were too strong. RPBE's error is mostly that of NH₃ and two alkanes, which it binds too weakly or not at all. In rev-vdW-DF2, 7 differences between them of over 0.2 eV (0.61 on average) were 25% off, and 100% had the right sign. So rev-vdW-DF2 missed our pass mark (0.2 eV and 25%, with differences under 50% off and 85% right in sign). Trends between faces are barely tested. No measured case had a halogen, a precursor or a large ligand, or was on Mo or a compound.", "A random 75 early fragments were searched again, about three times as hard and from another seed. In rev-vdW-DF2 that found a state over 0.1 eV lower (3% of a mean formation energy) in 6 of them, by at most 0.8 eV. The larger ones among them had had about 50 to 65 starts on PET-MAD, where later ones have 112."], "first_starts_that_became_something_else_on_PET-MAD": {"[C]1[C][CH]2[CH][CH][CH][CH]2[CH2]1*": 3, "[C]1[CH][CH][CH]2[CH][CH][CH2][C]12*": 3, "[C]1[C][CH2][CH]2[CH][CH][CH]2[CH]1*": 1, "[C]1[CH2][CH]2[CH][CH][CH][CH][C]12*": 1, "others": 2}, "formation_energy_eV": {"reaction": "8 CH4(g) → cyclo[CCCH2CHCHCHCHCH]* + 12.5 H2(g)", "rev-vdW-DF2": 9.3, "r²SCAN+rVV10": 10.36, "optB88-vdW": 9.12, "RPBE": 11.54, "range": "2.42 eV, 24% of their mean size (1.24 eV without RPBE)", "signs": "agree"}, "in_rev-vdW-DF2": {"bonded": "C to 1 Al and 1 Cu (×2); C to 1 Al", "bonds_to_the_slab_Å": {"C1–Al(s)": [2.02], "C1–Cu(s)": [2.21], "C2–Al(s)": [2.04], "C2–Cu(s)": [2.15], "C6–Al(s)": [2.06]}, "own_bonds_Å": {"C1–C2": 1.39, "C2–C3": 1.52, "C3–C6": 1.54, "C6–C8": 1.47, "C8–C10": 1.37, "C10–C12": 1.45, "C1–C14": 1.46, "C12–C14": 1.36}, "bader_charge_e": -1.99, "bader_charges_e": {"C1": -0.7, "C2": -0.69, "C3": 0.04, "C6": -0.53, "C8": -0.07, "C10": -0.05, "C12": -0.03, "C14": -0.04}, "work_function_eV": {"clean": 4.6, "with_it": 4.38}, "d_band_centre_of_the_bonded_atoms_when_clean_eV": -3.3, "largest_move_of_a_slab_atom_Å": 0.26, "poses_and_their_eV_above_it_on_the_structures_mesh": [["C to 1 Al and 1 Cu (×2); C to 1 Al", 0.0], ["C to 1 Al and 1 Cu (×2); C to 1 Al", 0.11]], "structure_Å": "C1 0.00 0.00 1.37; C2 1.34 -0.32 1.18; C3 2.12 -1.15 2.18; H4 3.19 -0.86 2.14; H5 1.76 -0.94 3.20; C6 2.04 -2.66 1.91; H7 2.94 -3.19 2.29; C8 0.84 -3.38 2.36; H9 0.96 -4.47 2.38; C10 -0.39 -2.95 2.80; H11 -1.04 -3.77 3.12; C12 -0.98 -1.65 3.06; H13 -1.77 -1.70 3.81; C14 -0.83 -0.42 2.49; H15 -1.52 0.35 2.87; Cu(s) 0.25 -1.28 -0.42; Al(s) -0.89 1.12 -0.06; Al(s) 2.32 0.42 -0.45; Al(s) 2.00 -3.06 -0.11"}, "run_times": ["a search for a fragment's poses with the learned potential PET-MAD (87 atoms): 638 s on 16 vCPUs (AMD EPYC).", "relaxations with a learned potential, and not DFT (87 atoms): 20 s on one shared H100.", "rev-vdW-DF2 relaxation of a slab, 3 runs (72 to 87 atoms): 53 to 185 s each on 16 vCPUs (AMD EPYC, Intel Xeon).", "rev-vdW-DF2 single point on a slab, with a search for lower electronic states, 3 runs (72 to 87 atoms): 18 to 467 s each on 16 vCPUs (AMD EPYC, Intel Xeon).", "r²SCAN+rVV10 single point on a slab, with a search for lower electronic states, 2 runs (72 to 87 atoms): 129 to 152 s each on 16 vCPUs (AMD EPYC, Intel Xeon).", "optB88-vdW single point on a slab, with a search for lower electronic states, 2 runs (72 to 87 atoms): 28 to 58 s each on 16 vCPUs (AMD EPYC, Intel Xeon).", "RPBE single point on a slab, with a search for lower electronic states, 2 runs (72 to 87 atoms): 21 to 39 s each on 16 vCPUs (AMD EPYC).", "rev-vdW-DF2 force constants of an adsorbate by finite differences in the DFT code, 3 runs (87 atoms): 392 to 694 s each on 16 vCPUs (AMD EPYC, Intel Xeon)."]}